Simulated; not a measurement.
{"film": "amorphous Y₂Si₂O₇", "guest": "Rh", "charge": "0", "method": "Plane-wave PAW DFT in our DFT code, at Γ, in fixed periodic cells with one added atom of the guest. Many starts were proposed by a learned potential, and r²SCAN found every structure here, with a cutoff of 330 eV, coarse grids and a held total spin. Energies are single points at those structures, with a free spin and the program's search for lower electronic states, in r²SCAN, r²SCAN+rVV10 and PBEsol at 570 eV, and in HSE06 and DD-PBE0 at 510 eV. (The cutoffs are smooth, and the program's warnings quote their upper ends, 10% higher.) Another method may prefer another site, spin or path than r²SCAN's. DD-PBE0 is PBE0 with 1/ε∞ of exact exchange, here 0.32. A full shell with a wide gap was tested for a magnetic state only in r²SCAN. There is no spin–orbit coupling, and no thermal or zero-point term. A cell's highest filled and lowest empty Kohn–Sham levels are given where they lie at the guest, shifted for its images, which can put them outside the gap.", "cells": "The film is modelled by 5 periodic cells, with no surface, which were chosen from 8 for a low energy and a wide gap. They were quenched from the melt, with springs to keep hot anions from pairing: 5 by the learned potential NEP89, under 1 GPa, at a median of about 9 K/ps. The learned potential PET-MAD-S 1.6 then annealed each briefly and kept whichever of 210 or more local disturbances lowered it, and r²SCAN+rVV10 relaxed it to zero stress. This record uses 2 of them.", "check_against_measurements": "This film and charge haven't been checked. In the method's main check, which it missed, singly charged ions' barriers in SiO₂ and As₂Se₃ were about a quarter too low. Six looser comparisons were from 56% too low to 31% too high, and four disputed or doubtful measurements were missed by factors of 2 to 9.", "known_errors": "Cells' barriers scatter by a median 21% of their mean. A missed chain leaves a barrier too high, and a missed site too low. Searched twice as hard from another seed, 11 barriers under 2.8 eV moved by a mean of 7% (37% at worst). Higher ones are usually too high: 11 moved by a mean of 12% (39% at worst), mostly downwards. The RPA, at r²SCAN's structures, differed from 113 full shells' barriers by a mean of 4%, and VASP's r²SCAN from 14 barriers by 1%. In cells four times as large, 9 barriers at charge +1 moved by a mean of 1.4%, and 3 other saddles weren't found again. Real films have rarer and deeper traps, and other defects, than a few small cells do.", "film_alone": {"atoms_in_a_cell": {"O": 70, "Si": 20, "Y": 20}, "density_g_per_cm3": 4.04, "r²SCAN_permittivity_at_Γ_as_a_median_of_three_cells": {"static": 10.99, "optical": 3.09}, "gap_at_Γ_eV": {"r²SCAN": 4.9, "r²SCAN+rVV10": 4.79, "PBEsol": 4.26, "HSE06": 6.02, "DD-PBE0": 7.46}}, "definitions": "A cell's barrier is the highest top on the lowest chain of hops found that takes the guest from its lowest site to a site at least 10 Å away, and counts from the lowest site. The search, in r²SCAN, pulled the guest from the low sites in many directions, ran elastic bands between some of them, converged the saddles that mattered, and relaxed to both sides of each. The other methods were run only at the first site and r²SCAN's one or two highest tops, so they can miss their own highest. It's that atom's own barrier, with no field and no other defect. The charge is the whole cell's, and the barrier has no correction for its images. The film's strain energy is that of its atoms as they stand, with the guest taken away, over the untouched film. Its lasting change compares the last site with the first, each emptied and relaxed. Two of the film's atoms count as bonded up to 0.33 Å over their covalent radii's sum, unless both are Si, Ge, B or P and they share two or more N, O or C neighbours. A bond is listed as broken or made only if their distance also changes by over 0.5 Å, and a metal's contacts with metals, Si or Ge aren't listed.", "this_charge's_mean_energy_over_the_stablest_at_mid-gap_eV": {"r²SCAN": 1.09, "HSE06": 1.72}, "mean_barrier_eV": {"r²SCAN": 1.64, "r²SCAN+rVV10": 1.64, "PBEsol": 1.44, "HSE06": 1.56, "DD-PBE0": 1.56}, "methods_spread_percent_of_r²SCAN's": 12, "methods_agree_on_the_cells'_order": true, "rates": {"about": "log₁₀ of the rate a second of such a move, from each method's mean barrier, with an assumed prefactor of 10¹³ a second, no field, and the film and the charge unchanged. An error of 0.2 eV is 1.5 powers of ten at 400 °C.", "100 °C": {"r²SCAN": -9.1, "r²SCAN+rVV10": -9.1, "PBEsol": -6.4, "HSE06": -8.1, "DD-PBE0": -8.1, "r²SCAN's_slowest_and_fastest_cells": [-15.3, -2.9]}, "400 °C": {"r²SCAN": 0.7, "r²SCAN+rVV10": 0.7, "PBEsol": 2.2, "HSE06": 1.3, "DD-PBE0": 1.3, "r²SCAN's_slowest_and_fastest_cells": [-2.7, 4.2]}}, "by_cell": {"cell 1": {"search": "4 paths that a learned potential proposed, 401 pulls (3 of them drawing together atoms of the film that had lost a bond) and 18 bands met 156 sites and 36 converged saddles, in 12,989 force calls, of which the last 3,770 gained little or nothing. It had gone on from a lower site that was found after it first ended.", "barrier_eV": {"r²SCAN": 2.1, "r²SCAN+rVV10": 2.09, "PBEsol": 1.78, "HSE06": 1.98, "DD-PBE0": 1.97}, "r²SCAN": {"lowest_site": {"film's_bonds_changed": {"broken": {"Y–O": 9, "Si–O": 1}, "made": {"Y–O": 8}}, "neighbours_Å": "O 2.01, O 2.16, Si 2.22, O 2.46", "guest's_Bader_charge_e": 0.0, "cell's_moment_μB": 1.0, "guest's_Hirshfeld_moment_μB": 0.82, "highest_filled_level": {"over_the_film's_valence_edge_eV": 2.0, "share_on_the_guest": 0.67}, "lowest_empty_level": {"over_the_film's_valence_edge_eV": 3.74, "share_on_the_guest": 0.68}, "film's_strain_energy_eV": 5.21, "atoms_within_3.6_Å_of_the_guest_xyz": "O 1.88 -0.67 -0.23; O -2.07 0.51 -0.37; Si 0.88 1.82 0.91; O -0.05 -1.36 2.04; O -0.04 0.22 -2.69; O -0.23 3.03 0.88; Si -3.10 0.63 0.85; O 1.00 1.75 2.60; Y -1.23 0.21 3.10; O 2.29 2.42 0.37; Si -0.55 -2.86 1.76; Y 2.20 -1.10 -2.37; O -2.93 -0.59 1.85; Si 0.88 1.50 -3.08"}, "highest_top": {"distance_from_the_lowest_site_Å": 6.2, "film's_bonds_changed_since_then": {"broken": {"Y–O": 10}, "made": {"Y–O": 8, "Si–O": 1}}, "neighbours_Å": "O 2.17, O 2.20, O 2.61, O 2.61, O 2.65, Y 2.72, Y 2.88", "guest's_Bader_charge_e": 0.02, "cell's_moment_μB": 1.0, "guest's_Hirshfeld_moment_μB": 0.78, "highest_filled_level": {"over_the_film's_valence_edge_eV": 2.33, "share_on_the_guest": 0.78}, "lowest_empty_level": {"over_the_film's_valence_edge_eV": 3.63, "share_on_the_guest": 0.62}, "film's_strain_energy_eV": 0.99, "atoms_within_3.6_Å_of_the_guest_xyz": "O -1.09 -1.12 1.50; O 1.73 -1.29 0.41; Si 2.48 -0.05 -0.36; O -0.38 2.57 0.24; O 1.99 1.59 -0.60; O -2.32 -0.94 -0.87; O -0.81 0.36 -2.56; Y -2.06 1.43 -1.06; Si -1.95 -1.89 0.38; Si 1.21 2.52 0.55; Y 0.76 -2.20 -1.71; Y 0.80 -1.49 2.49; O 1.58 1.71 1.96; O 2.59 -0.56 -1.90; O -2.81 1.49 1.08; O -1.04 -3.20 -0.13"}, "hops": [{"top_eV": 1.02, "neighbours_at_the_top_Å": "O 2.04, O 2.14, Si 2.24, O 2.33, Y 2.84", "next_site_eV": 0.34, "neighbours_there_Å": "O 2.10, O 2.19, O 2.26, Si 2.48, Y 2.73", "guest_moves_Å": 0.4, "film's_largest_move_Å": 1.7, "lesser_sites_passed": 4}, {"top_eV": 1.14, "neighbours_at_the_top_Å": "O 2.26, Si 2.39", "next_site_eV": 0.8, "neighbours_there_Å": "O 2.15, O 2.33, Y 2.75", "guest_moves_Å": 2.7, "film's_largest_move_Å": 0.8, "lesser_sites_passed": 1}, {"top_eV": 1.98, "neighbours_at_the_top_Å": "O 2.00, O 2.21, O 2.38, Si 2.49, Y 2.63, O 2.68, Y 2.81", "next_site_eV": 1.35, "neighbours_there_Å": "O 2.07, O 2.13, O 2.42, Y 2.54, Y 2.77", "guest_moves_Å": 3.8, "film's_largest_move_Å": 0.8, "lesser_sites_passed": 1}, {"top_eV": 2.1, "neighbours_at_the_top_Å": "O 2.17, O 2.20, O 2.61, O 2.61, O 2.65, Y 2.72, Y 2.88", "next_site_eV": 1.13, "neighbours_there_Å": "O 2.11, O 2.22, O 2.40, Y 2.55, O 2.55", "guest_moves_Å": 2.6, "film's_largest_move_Å": 0.8, "lesser_sites_passed": 1}, {"top_eV": 1.69, "neighbours_at_the_top_Å": "O 2.17, O 2.25, O 2.29, O 2.30, Y 2.49, Y 2.81", "next_site_eV": 0.56, "neighbours_there_Å": "O 2.11, O 2.11, O 2.31, Y 2.61, Y 2.78", "guest_moves_Å": 3.4, "film's_largest_move_Å": 0.4, "lesser_sites_passed": 2}, {"top_eV": 1.25, "neighbours_at_the_top_Å": "O 2.17, O 2.22, O 2.40, O 2.50, Y 2.62, Y 2.96", "next_site_eV": 0.43, "neighbours_there_Å": "O 2.10, O 2.19, O 2.33, Y 2.99", "guest_moves_Å": 2.0, "film's_largest_move_Å": 0.2}], "film's_bonds_changed_at_the_end": {"broken": {"Y–O": 8}, "made": {"Y–O": 9, "Si–O": 1}}, "lasting_change_in_the_film_eV": -0.28}}, "cell 2": {"search": "336 pulls and 25 bands met 97 sites and 25 converged saddles, in 9,881 force calls, of which the last 3,888 gained little or nothing.", "barrier_eV": {"r²SCAN": 1.18, "r²SCAN+rVV10": 1.19, "PBEsol": 1.11, "HSE06": 1.14, "DD-PBE0": 1.16}, "r²SCAN": {"lowest_site": {"film's_bonds_changed": {"broken": {"Y–O": 1}, "made": {"Y–O": 2}}, "neighbours_Å": "O 2.16, O 2.19, O 2.36, Y 2.69, Y 2.75", "guest's_Bader_charge_e": 0.1, "cell's_moment_μB": 1.0, "guest's_Hirshfeld_moment_μB": 0.83, "highest_filled_level": {"over_the_film's_valence_edge_eV": 1.8, "share_on_the_guest": 0.79}, "lowest_empty_level": {"over_the_film's_valence_edge_eV": 3.4, "share_on_the_guest": 0.72}, "film's_strain_energy_eV": 0.53, "atoms_within_3.6_Å_of_the_guest_xyz": "O 0.38 -1.82 1.10; O -0.78 2.04 -0.18; O -1.38 -0.98 -1.64; Y -1.95 0.94 1.60; Y 1.56 0.08 2.27; O 1.26 2.16 1.44; Si -0.83 2.35 -1.74; Y 0.48 -1.30 -2.71; O 2.40 -0.77 -1.73; Si -1.11 -2.50 1.42; O -0.32 1.26 -2.82; O -3.23 0.29 -0.12; Si -2.92 -0.61 -1.44; O -0.38 0.47 3.33; O -2.14 -1.48 2.19; O 2.75 1.74 -1.01; Y 2.45 -2.52 0.08; O 3.30 -0.67 1.01; O 0.87 -3.06 -1.50"}, "highest_top": {"distance_from_the_lowest_site_Å": 2.6, "film's_bonds_changed_since_then": {"broken": {"Y–O": 2}, "made": {"Y–O": 3}}, "neighbours_Å": "O 2.07, O 2.09, Y 2.53, O 2.58", "guest's_Bader_charge_e": 0.04, "cell's_moment_μB": 1.0, "guest's_Hirshfeld_moment_μB": 0.86, "highest_filled_level": {"over_the_film's_valence_edge_eV": 1.65, "share_on_the_guest": 0.74}, "lowest_empty_level": {"over_the_film's_valence_edge_eV": 3.49, "share_on_the_guest": 0.75}, "film's_strain_energy_eV": 1.37, "atoms_within_3.6_Å_of_the_guest_xyz": "O -1.06 1.43 1.07; O 0.40 -0.58 -1.97; Si -2.12 0.16 1.29; Y 2.42 0.24 -0.67; O 1.47 -2.08 -0.39; O -2.73 -0.48 -0.07; Si 0.47 -2.20 -1.66; O -1.54 -1.04 2.21; Y -0.23 1.24 -3.01; Y 0.85 2.55 1.88; O 2.33 -1.21 2.06; O 1.78 1.84 -2.15; O 2.67 2.04 0.60; O -2.19 1.38 -2.24; O -0.84 -3.07 -1.29"}, "hops": [{"top_eV": 0.65, "top_is": "the highest point of a pull or a band, as no saddle converged", "neighbours_at_the_top_Å": "O 2.15, O 2.36, O 2.38, Y 2.70, Y 2.77", "next_site_eV": 0.34, "neighbours_there_Å": "O 2.26, O 2.28, O 2.38, O 2.44, Y 2.70, Y 2.75", "guest_moves_Å": 1.1, "film's_largest_move_Å": 1.0, "lesser_sites_passed": 1}, {"top_eV": 1.18, "neighbours_at_the_top_Å": "O 2.07, O 2.09, Y 2.53, O 2.58", "next_site_eV": 0.25, "neighbours_there_Å": "O 2.10, O 2.12, O 2.33", "guest_moves_Å": 4.7, "film's_largest_move_Å": 0.4, "lesser_sites_passed": 4}, {"top_eV": 0.79, "neighbours_at_the_top_Å": "O 2.19, O 2.19, Y 2.96, Y 3.12", "next_site_eV": 0.19, "neighbours_there_Å": "O 2.26, O 2.34, O 2.35, O 2.38, Y 2.75, Y 2.83, Y 3.61", "guest_moves_Å": 2.2, "film's_largest_move_Å": 0.5, "lesser_sites_passed": 1}, {"top_eV": 0.77, "neighbours_at_the_top_Å": "O 2.05, O 2.15, O 2.50", "next_site_eV": 0.62, "neighbours_there_Å": "O 2.09, O 2.15, Si 2.39, O 2.62", "guest_moves_Å": 2.5, "film's_largest_move_Å": 0.9, "lesser_sites_passed": 3}, {"top_eV": 1.16, "neighbours_at_the_top_Å": "O 2.10, O 2.24, O 2.42, Y 2.50, O 2.67", "next_site_eV": 0.44, "neighbours_there_Å": "O 2.24, O 2.28, O 2.33, Y 2.54, O 2.59", "guest_moves_Å": 2.9, "film's_largest_move_Å": 1.0, "lesser_sites_passed": 2}, {"top_eV": 0.64, "top_is": "the highest point of a pull or a band, as no saddle converged", "neighbours_at_the_top_Å": "O 2.32, O 2.35, O 2.35, Y 2.78", "next_site_eV": 0.19, "neighbours_there_Å": "O 2.15, O 2.20, O 2.31", "guest_moves_Å": 2.2, "film's_largest_move_Å": 0.9}], "film's_bonds_changed_at_the_end": {"broken": {"Y–O": 2}, "made": {"Y–O": 1}}, "lasting_change_in_the_film_eV": 0.0}}}, "run_times": ["further relaxations at one charge, in r²SCAN at the searches' cutoff, in our DFT code, 2 runs (111 atoms): 115 to 117 s each on one H100.", "a stretch of the search for hops, in r²SCAN at the searches' cutoff, in our DFT code, 4 runs (111 atoms): 756 to 2,694 s each on one H100.", "bands that could complete a lower chain, in r²SCAN at the searches' cutoff, in our DFT code, 2 runs (111 atoms): 75 to 102 s each on one H100.", "relaxations of the film with the guest taken out, in r²SCAN at the searches' cutoff, in our DFT code, 3 runs (110 atoms): 141 to 202 s each on 4 vCPUs (AMD EPYC, AMD EPYC 9755).", "single points in r²SCAN, with the search for lower states, in our DFT code, 7 runs (110 to 111 atoms): 122 to 776 s each on 8 vCPUs (AMD EPYC 9755, Intel Xeon 6975P-C).", "searches for saddles and their ends with a learned potential, and not DFT, 2 runs (111 atoms): 488 to 515 s each on one shared H100.", "saddles from proposed paths, in r²SCAN at the searches' cutoff, in our DFT code (111 atoms): 99 s on one H100.", "single points in r²SCAN, then r²SCAN+rVV10, then PBEsol, with the search for lower states, in our DFT code, 6 runs (111 atoms): 186 to 362 s each on 8 vCPUs (AMD EPYC 9755, Intel Xeon 6975P-C).", "single points in HSE06, then DD-PBE0, with the search for lower states, in our DFT code, 3 runs (111 atoms): 27 to 36 s each on one H100.", "single points in HSE06, then DD-PBE0, with the search for lower states, in our DFT code, 3 runs (111 atoms): 765 to 1,351 s each on 16 vCPUs (AMD EPYC 9755, Intel Xeon 6975P-C)."]}